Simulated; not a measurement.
{"formula": "Y3Rh2Sn4", "space_group": "C2/m", "property": "Mössbauer parameters", "of": {"nucleus": "119Sn"}, "method": {"name": "r²SCAN", "program": "dft", "known_error": "In our tests its isomer shifts missed 27 measured ones by 0.12 mm/s on average, and its splittings were typically a quarter off, and too large for tin(II)."}, "notes": ["The parameters are for atoms at rest. Velocities are for the γ ray of 23.87 keV. The splitting has the sign of eQVzz, for the excited level's tabulated quadrupole moment Q of −132 mb (Stone, IAEA, INDC(NDS)-0833, 2021). A site's number counts its element's sites in the structure's order.", "The isomer shift is against CaSnO₃ or SnO₂, from the density at the nucleus by a straight line that is fitted to the measured shifts of 27 sites. How well it ranks similar crystals hasn't been tested.", "Spin–orbit coupling is left out, which can move the gradients at and beside Sn. In our tests it moved some heavy elements' by next to nothing, and Bi's in Bi₂Se₃ by over half."], "structure": {"cell": {"a": 11.352, "b": 4.528, "c": 8.661, "beta": 108.08}, "sites": [["Y", "2a", 0, 0, 0], ["Y", "4i", 0.3659, 0, 0.3146], ["Rh", "4i", 0.3049, 0, 0.6213], ["Sn", "4i", 0.0833, 0, 0.3906], ["Sn", "4i", 0.2982, 0, 0.9243]], "relaxed_in": "r²SCAN", "starting_structure": "a guess, made by putting other elements into a structure that a learned potential had relaxed, and scaling its cell"}, "values": {"sites": {"Sn1": {"isomer_shift_mm_per_s": 1.73, "quadrupole_splitting_mm_per_s": -1.33, "Vzz_1e21_V_per_m2": 14.8, "asymmetry": 0.71, "Vzz_axis": "at 70° to its shortest bond (to Rh)"}, "Sn2": {"isomer_shift_mm_per_s": 1.92, "quadrupole_splitting_mm_per_s": 1.55, "Vzz_1e21_V_per_m2": -18.7, "asymmetry": 0.08, "Vzz_axis": "at 42° to its shortest bond (to Rh)"}}, "mean_isomer_shift_mm_per_s": 1.82}, "ground_state": {"method": "r²SCAN", "program": "dft", "energy_above_hull_meV_per_atom": 37, "magnetic_order": "none"}, "notes_on_the_results": {"notes": ["By Löwdin's projections, Sn1's valence shell holds 1.35 s and 2.95 p electrons, of which the p orbital along the axis of Vzz holds 0.88 electrons, and the two across it 1.03 each on average; Sn2's valence shell holds 1.37 s and 2.94 p electrons, of which the p orbital along the axis of Vzz holds 1.14 electrons, and the two across it 0.90 each on average. These counts move charge from anions to cations, so they compare only between sites with like neighbours, and to about 0.03 electron. In our tests such counts followed large changes of a gradient, but not always those of about 10%. In a few test crystals an s electron was worth about +3.6 mm/s of shift, and a p electron −0.4."]}, "run_times": {"this_property": ["r²SCAN single point with electric field gradients, 2 runs (9 atoms): 33 s (972 k-points) and 50 s (1,920 k-points) on 16 vCPUs (Intel Xeon).", "r²SCAN single point (9 atoms, 480 k-points): 22 s on 16 vCPUs (Intel Xeon).", "Together these used 28 vCPU-minutes."]}}